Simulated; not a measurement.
{"formula": "CsTbCdTe3", "space_group": "Cmcm", "property": "lattice thermal conductivity", "of": {"temperature_K": 300}, "method": {"name": "the phonons' Boltzmann equation with three-phonon, four-phonon and isotope scattering, and wave-like tunnelling between branches, on forces from r²SCAN+rVV10", "program": "Our DFT code, phono3py 4.13 and FourPhonon 1.3, with our own scripts for the force constants", "known_error": "In our test of r²SCAN near 300 K on 44 crystals that are bonded in three dimensions, it lay typically 13% above single crystals' measured values and 50% above polycrystals', and one in ten was off by a factor of 2."}, "notes": ["The conductivity is a mean over directions, for the perfect lattice as it is at 0 K, whether or not that survives to this temperature.", "The force constants were fitted to the forces in 118 randomly displaced supercells, with Born charges found by perturbation theory in our DFT code with r²SCAN.", "The strongest bonds set the cubic forces' share, which says little of a loosely held atom.", "The carriers' medians are weighted by the heat that each mode carries, and that of the free path needn't be the product of the other two. These medians follow whichever modes still carry the heat, so more scattering can raise them.", "The carriers' speed along a direction is only its part that way, and the figures that name no direction are of the mean.", "Branches are counted from the lowest at each wavevector.", "The phonons' mesh has 750 wavevectors, and a listed mode's share of the heat is that of all its equivalent wavevectors together. The modes nearest Γ also stand for the longer waves that the mesh misses, so their shares, and those of the lowest frequencies, depend on the mesh.", "Tunnelling between branches is in the conductivity, and is left out of the shares of the heat and of the medians.", "The 4f levels of Tb, which scatter phonons and hold heat in a real crystal, are left out.", "An element's sites are numbered in the order in which the structure lists them.", "Wavevectors q are in the reciprocal axes of the conventional cell. After ≡ comes the shortest equivalent one.", "Our tests of these vibrations against measurement had no crystal with a partly filled 4f shell in the core.", "The values leave out spin–orbit coupling.", "The remaining notes are on the crystal's structure and ground state.", "Tb is calculated as trivalent, with its 4f electrons held in the core, so their moment and levels are left out. Its PAW file is pslibrary's, regenerated with an added f projector that was set by agreement with VASP.", "The gap in r²SCAN+rVV10 is typically 20 to 30% too narrow, by our tests.", "With spin–orbit coupling a gap in r²SCAN+rVV10 is usually too narrow, so it needn't be nearer the real one than the gap without.", "The ground state's values with spin–orbit coupling are our DFT code's without it, plus the changes that VASP finds in r²SCAN, since our DFT code can't add it with our PAW files that hold 4f electrons in the core."], "caution": "Some of these results are doubtful; see the notes after them.", "values": {"conductivity_W_per_m_K": 1.0, "conductivity_by_axis_W_per_m_K": {"a": 1.6, "b": 0.45, "c": 1.1}, "isotopically_pure_conductivity_W_per_m_K": 1.0, "conductivity_in_100_nm_grains_W_per_m_K": 0.83, "conductivity_by_axis_within_one_100_nm_grain_W_per_m_K": {"a": 1.2, "b": 0.37, "c": 0.91}, "frequency_below_which_heat_is_carried_in_100_nm_grains_cm-1": {"50%": 33, "90%": 86}, "percent_of_heat_by_the_lowest_three_branches_in_100_nm_grains": 49, "lattice_thermal_diffusivity_mm2_per_s": 0.94, "isochoric_heat_capacity_MJ_per_m3_K": 1.1, "heat_carriers": {"median_free_path_nm": 16, "median_speed_km_per_s": 1.3, "median_lifetime_ps": 12, "percent_of_heat_capacity_that_carries_half_the_heat": 2.4}, "heat_carriers_along_the_best_direction": {"median_speed_km_per_s": 1.1, "median_lifetime_ps": 12, "percent_of_heat_capacity_that_carries_half_the_heat": 1.6}, "heat_carriers_along_the_worst_direction": {"median_speed_km_per_s": 0.7, "median_lifetime_ps": 15, "percent_of_heat_capacity_that_carries_half_the_heat": 0.72}, "frequency_below_which_heat_is_carried_cm-1": {"50%": 31, "90%": 78}, "percent_of_heat_by_frequency_cm-1": {"0 to 20": 26, "20 to 40": 41, "40 to 60": 16, "60 to 80": 8, "80 to 100": 2, "100 to 120": 3, "over 120": 4}, "percent_of_heat_by_branch": {"1": 17, "2": 18, "3": 21, "4": 9, "5": 7, "6": 2, "7 to 36": 26}, "modes_that_carry_the_most_heat": [{"branch": 3, "at": "q = (1/15, 0, 0)", "equivalent_wavevectors": 2, "frequency_cm-1": 14, "speed_km_per_s": 2.8, "lifetime_ps": 95, "percent_of_heat": 3.8}, {"branch": 3, "at": "q = (1/15, 1/5, 1/5)", "equivalent_wavevectors": 8, "frequency_cm-1": 23, "speed_km_per_s": 2.6, "lifetime_ps": 16, "percent_of_heat": 1.6}, {"branch": 3, "at": "q = (0, 0, 1/5)", "equivalent_wavevectors": 2, "frequency_cm-1": 18, "speed_km_per_s": 2.9, "lifetime_ps": 30, "percent_of_heat": 1.5}, {"branch": 3, "at": "q = (1/15, 0, 1/5)", "equivalent_wavevectors": 4, "frequency_cm-1": 22, "speed_km_per_s": 2.7, "lifetime_ps": 22, "percent_of_heat": 1.4}, {"branch": 4, "at": "q = (2/15, 1/5, 1/5)", "equivalent_wavevectors": 8, "frequency_cm-1": 33, "speed_km_per_s": 2.3, "lifetime_ps": 20, "percent_of_heat": 1.4}, {"branch": 2, "at": "q = (1/15, 0, 1/5)", "equivalent_wavevectors": 4, "frequency_cm-1": 14, "speed_km_per_s": 1.8, "lifetime_ps": 46, "percent_of_heat": 1.3}, {"branch": 3, "at": "q = (1/15, 1/5, 0)", "equivalent_wavevectors": 4, "frequency_cm-1": 17, "speed_km_per_s": 2.7, "lifetime_ps": 23, "percent_of_heat": 1.3}, {"branch": 3, "at": "q = (0, 1/5, 1/5)", "equivalent_wavevectors": 4, "frequency_cm-1": 19, "speed_km_per_s": 2.8, "lifetime_ps": 19, "percent_of_heat": 1.3}], "heat_capacity_weighted_anharmonic_linewidth_percent_of_frequency": 2.2, "cubic_forces_at_classical_thermal_displacements_percent_of_harmonic": 22, "four_phonon_percent_of_heat_carrying_phonons_scattering": 13, "tunnelling_percent_of_conductivity": 7}, "structure": {"cell": {"a": 4.502, "b": 16.719, "c": 11.79}, "sites": [["Cs", "4c", 0, 0.2516, 0.25], ["Tb", "4a", 0, 0, 0], ["Cd", "4c", 0, 0.541, 0.25], ["Te", "4c", 0, 0.9357, 0.25], ["Te", "8f", 0, 0.3748, 0.5459]], "relaxed_in": "r²SCAN+rVV10", "starting_structure": "a measured one from the Crystallography Open Database"}, "ground_state": {"method": "r²SCAN+rVV10", "program": "our DFT code", "energy_above_hull_meV_per_atom": 0, "magnetic_order_without_4f_moments": "none"}, "notes_on_the_results": {"notes": ["The conductivity would be 15% higher without four-phonon scattering, and 1% lower in the relaxation-time approximation.", "Our own correction for the longest sound waves, which phono3py's mesh samples poorly, gives 8% of the conductivity.", "The grains' walls are taken to scatter every phonon. The conductivity in grains includes 0.07 W/(m K) of tunnelling, which was calculated again with the walls' scattering added to the modes' widths. The values by axis within one grain include tunnelling.", "Tunnelling isn't calculated again for the mean values without four-phonon scattering and with one isotope of each element, but is held at 0.07 W/(m K).", "By the fitted force constants, the lowest optical mode at Γ is 29 cm⁻¹, with 42% of its kinetic energy on Te (32% on Te2 and 10% on Te1), 30% on Tb and 27% on Cs; and the lowest mode of the waves that double the cell, at the zone-boundary point q = (1, 0, 0) ≡ (0, 1, 0), is 17 cm⁻¹, moving the atoms mostly along c, with 52% of its kinetic energy on Te (28% on Te2 and 24% on Te1), 30% on Tb and 15% on Cd. Under 40 cm⁻¹ the fit can be off by tens of cm⁻¹, and can hide a weak instability. A mode can be low because its atoms are heavy, so these shares needn't show which atom is held most loosely.", "A separate calculation of its harmonic spectrum, by frozen waves, found no imaginary mode at its own wavevectors.", "The remaining notes are on the crystal's structure and ground state.", "The ground state's band edges weren't searched for again with spin–orbit coupling, so its gap with that may be too wide."]}, "run_times": {"this_property": ["Drawing of randomly displaced supercells: 2 s on 4 vCPUs (AMD EPYC).", "Our DFT code, r²SCAN+rVV10 single point, 122 runs: from 17 s (48 atoms, 4 k-points) to 68 s (60 atoms, 2×2×2 k-mesh) on 16 vCPUs, summing to 62 min.", "Our DFT code, r²SCAN DFPT permittivity and Born charges with their ground state (12 atoms, 48 k-points, 256-point k-mesh for the field's response in a reduced basis): 5.3 min on 16 vCPUs (AMD EPYC).", "phono3py and FourPhonon, phonon Boltzmann transport with three-phonon scattering and randomly sampled four-phonon processes, after a fit of force constants to given forces (12 atoms, 750 three-phonon q-points): 4.9 min on 16 vCPUs (Intel Xeon).", "Together these used 19 vCPU-hours."]}}